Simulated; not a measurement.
{"material": "amorphous SiO₂/largely crystalline HfO₂ with an oxide layer of 50% Mg and 50% Sr", "family": "dipole layers between amorphous silica and largely crystalline hafnia", "design": {"dopant": "Mg", "codopant": "Sr", "share": 50}, "added_cations_1e14_per_cm2": {"Mg": 3.63, "Sr": 3.63}, "method": "Learned potentials made this structure. NEP89 quenched the two films, and PET-MAD relaxed them, and then, with every mass set to 25 u, melted the middle of the stack at 5000 K, held it at 3200 K for 4.5 ps, cooled it to 1400 K in 9 ps and then to 100 K, and relaxed it. r²SCAN at 500 eV (PAW, Γ point, dipole correction) then relaxed it for up to 12 steps, towards 0.12 eV/Å. Atoms tagged 0 stayed where the potentials put them, and those tagged 2 moved as one body. The undoped stacks' and crystalline oxides' values were calculated beforehand in the DFT code, with the same PAW files. A threshold shift is the vacuum step of a blank, which is the same stack with a layer of HfO₂, less this stack's.", "check_against_measurements": "This method missed its check: for six elements, differences between mean shifts were 0.32 V off, where 0.25 was allowed and predicting no change gives 0.44. That supports a large change's direction, and not its size. The other quantities are unchecked. Measured with Sr alone, in other stacks: the most negative of five caps of unknown dose (Kirsch et al., Applied Physics Letters, 2008), whose shifts were 0.25 to 0.6 V in size (Sivasubramani et al., VLSI Symposium 2007).", "limits": "There is no silicon channel, gate metal or fixed charge, and the layer was put at the interface by hand. The potentials have no explicit long-range electrostatics. PET-MAD's energies favour large dipoles more than r²SCAN's do, so it probably exaggerates differences between layers. The slab's free faces can set its gap. The melt's height is fixed by an assumed volume for each oxide, which the added thickness mostly repeats.", "note": "This is one small glass. Its step scatters from glass to glass by 0.6 to 1.2 V, depending on the layer, so only the mean of many is a prediction. A state's shares are as the DFT code divides it among the atoms, and another division would give other shares.", "zero_of_the_shifts": "The blank only adds HfO₂ to HfO₂, which should shift nothing, yet its vacuum step lies 0.26 ± 0.05 V from that of the stack with no layer, for an unknown cause. So the zero of these shifts is unsure by about that much, and those from the blank were mostly more negative than the measured ones.", "threshold_shift_of_all_cells_V": {"mean": -0.717, "standard_error": 0.08, "cells": 128, "mean_from_the_stack_with_no_layer": -0.452}, "r2SCAN": {"vacuum_step_hafnia_less_silica_eV": -2.337, "slab_gap_eV": 2.216, "highest_filled_state_shares": {"Si": 0.04, "O": 0.95, "Hf": 0.0, "Sr": 0.0, "Mg": 0.01}, "lowest_empty_state_shares": {"Si": 0.0, "O": 0.42, "Hf": 0.58, "Sr": 0.0, "Mg": 0.0}, "threshold_shift_V": 1.177, "largest_force_left_eV_per_angstrom": 0.094, "dopants": {"Mg": {"effective_coordination_number": 4.28, "oxygen_bond_angstrom": 2.014, "share_of_its_oxygens_on_Si": 0.56, "share_of_its_oxygens_on_Hf": 0.72}, "Sr": {"effective_coordination_number": 5.35, "oxygen_bond_angstrom": 2.594, "share_of_its_oxygens_on_Si": 0.84, "share_of_its_oxygens_on_Hf": 0.53}}, "Si_O_Si_bridges": 37, "oxygens_on_one_Si": 22, "O_O_bonds": 0}, "structure_from_the_learned_potentials": {"cell_angstrom": [10.5, 10.5, 29.0], "elements": "Si Si O O Si O Si O Si Si O O O O O O Si O O Si O O Si O O O O O Si O O O O Si O O Si Si O O Si O Si Si O O Si Si O O O O O O Si O O O O O O O Si O O Si O Si Si O O Si O O O O O O Hf O Hf O O O Hf O O O O O O O Hf O O Hf O O O Hf O Hf Hf Hf Hf O Hf O Hf Hf O Hf O O O O O Hf O O Hf Hf O O Hf Hf O O O O O O O O O Hf Hf O O O Hf O Hf Hf Sr Mg Mg O O O O Sr Mg O Sr Mg Sr O O O", "tags": "0101000011100001110111100100111111100110000111000101011000111001111011102221111221112111112212221111212212212112212121122121211112111222112111121111111111111111", "positions_angstrom": [[4.026, 0.804, 6.179], [8.293, 2.39, 12.013], [7.85, 9.579, 5.333], [7.068, 7.388, 9.825], [6.425, 9.243, 6.091], [7.815, 1.216, 8.547], [9.622, 6.257, 6.008], [5.628, 2.714, 8.826], [2.878, 7.284, 9.006], [2.805, 2.724, 10.736], [10.304, 5.19, 12.398], [0.784, 2.546, 5.488], [5.471, 4.987, 5.54], [0.204, 5.222, 5.308], [9.85, 6.064, 7.627], [4.5, 7.12, 8.655], [6.595, 1.676, 9.633], [2.604, 9.78, 12.048], [6.724, 6.075, 7.6], [5.991, 6.551, 8.957], [10.238, 4.579, 9.773], [3.824, 3.879, 10.338], [0.117, 4.08, 11.275], [9.876, 7.841, 5.661], [8.093, 5.905, 5.499], [2.965, 7.689, 10.584], [2.8, 4.302, 5.428], [1.184, 4.244, 7.501], [8.12, 5.29, 15.849], [8.348, 9.645, 9.965], [2.178, 8.246, 7.962], [2.415, 1.969, 9.369], [7.308, 2.617, 10.775], [4.826, 4.049, 9.109], [5.808, 5.168, 9.762], [3.598, 0.368, 7.713], [8.024, 10.09, 8.457], [2.995, 8.152, 12.108], [1.154, 10.298, 15.593], [4.524, 2.376, 6.023], [1.084, 0.961, 5.792], [5.212, 10.276, 5.707], [9.383, 9.387, 5.903], [8.42, 8.051, 10.475], [9.787, 2.69, 11.479], [10.088, 1.942, 15.066], [1.238, 4.073, 5.889], [2.177, 0.593, 8.501], [4.113, 4.438, 7.68], [7.453, 10.306, 19.312], [6.049, 7.687, 5.692], [1.801, 6.027, 9.087], [2.629, 0.649, 5.311], [9.897, 7.721, 9.976], [6.346, 9.602, 18.145], [6.734, 9.429, 7.693], [9.28, 9.691, 7.508], [1.032, 0.646, 7.379], [5.902, 0.458, 10.351], [3.457, 1.768, 11.901], [1.752, 7.571, 13.02], [10.432, 10.447, 5.21], [4.257, 4.004, 6.123], [8.192, 8.105, 12.062], [7.872, 3.651, 15.899], [2.898, 0.62, 12.883], [1.356, 10.194, 9.59], [0.467, 5.274, 8.521], [1.023, 1.241, 14.865], [9.269, 5.735, 14.811], [1.343, 1.039, 13.283], [6.55, 6.152, 6.006], [5.476, 9.825, 22.978], [7.942, 8.406, 21.635], [2.926, 9.949, 23.091], [3.191, 0.717, 17.327], [7.256, 8.223, 18.054], [0.235, 1.238, 21.081], [1.368, 10.265, 17.607], [10.449, 9.976, 23.134], [9.778, 1.402, 22.781], [4.778, 6.951, 18.46], [0.122, 8.268, 21.007], [4.979, 9.792, 19.077], [9.544, 4.74, 22.648], [8.403, 0.943, 12.77], [2.034, 2.338, 15.503], [5.783, 9.851, 16.672], [3.207, 3.069, 19.475], [0.153, 4.84, 20.94], [3.037, 6.606, 23.019], [7.966, 4.554, 21.464], [3.984, 1.245, 19.101], [0.541, 3.065, 22.928], [8.41, 6.432, 23.109], [6.697, 10.01, 21.408], [3.128, 5.143, 17.209], [2.375, 8.398, 17.5], [5.281, 5.174, 20.929], [0.86, 5.95, 14.073], [5.505, 1.35, 21.172], [3.504, 8.242, 19.119], [4.181, 8.288, 22.53], [1.87, 3.061, 21.402], [3.09, 4.074, 15.487], [2.693, 8.315, 21.115], [1.582, 10.012, 21.485], [1.039, 4.705, 15.77], [4.232, 1.102, 22.782], [9.021, 1.157, 18.479], [2.328, 6.493, 19.377], [9.603, 8.081, 22.686], [0.35, 6.492, 22.99], [1.092, 7.194, 15.651], [2.771, 4.853, 21.175], [2.293, 10.131, 19.498], [5.758, 1.792, 23.79], [4.102, 4.984, 19.07], [6.387, 0.943, 14.608], [8.628, 3.012, 23.49], [6.907, 6.38, 21.592], [9.22, 4.88, 19.175], [8.016, 0.922, 22.06], [5.478, 1.727, 17.945], [4.3, 4.989, 22.684], [8.05, 1.958, 14.774], [7.862, 3.369, 13.236], [0.364, 1.57, 17.837], [4.397, 8.12, 12.885], [3.457, 3.066, 22.853], [4.778, 3.032, 15.625], [8.133, 6.507, 19.954], [8.422, 3.022, 19.01], [5.529, 6.818, 22.966], [2.711, 1.197, 21.261], [1.664, 6.516, 21.421], [4.856, 1.083, 15.902], [5.429, 8.254, 20.942], [5.989, 4.345, 23.47], [10.033, 9.778, 18.516], [1.281, 6.163, 17.355], [3.752, 0.332, 14.226], [8.974, 8.201, 19.202], [6.818, 2.859, 22.55], [6.249, 9.912, 12.436], [0.457, 8.723, 8.653], [6.396, 6.398, 17.49], [10.243, 6.97, 18.481], [2.772, 5.233, 13.983], [0.348, 4.455, 18.176], [5.775, 4.59, 18.231], [7.657, 5.872, 12.959], [6.817, 3.128, 17.575], [1.615, 3.538, 11.431], [3.164, 8.356, 15.083], [0.353, 3.142, 16.664], [0.003, 10.126, 11.604], [6.756, 6.078, 15.502], [8.304, 5.524, 17.468], [8.093, 1.259, 16.84]]}, "structure_after_r2SCAN": {"cell_angstrom": [10.5, 10.5, 29.0], "elements": "Si Si O O Si O Si O Si Si O O O O O O Si O O Si O O Si O O O O O Si O O O O Si O O Si Si O O Si O Si Si O O Si Si O O O O O O Si O O O O O O O Si O O Si O Si Si O O Si O O O O O O Hf O Hf O O O Hf O O O O O O O Hf O O Hf O O O Hf O Hf Hf Hf Hf O Hf O Hf Hf O Hf O O O O O Hf O O Hf Hf O O Hf Hf O O O O O O O O O Hf Hf O O O Hf O Hf Hf Sr Mg Mg O O O O Sr Mg O Sr Mg Sr O O O", "tags": "0101000011100001110111100100111111100110000111000101011000111001111011102221111221112111112212221111212212212112212121122121211112111222112111121111111111111111", "positions_angstrom": [[4.026, 0.804, 6.179], [8.261, 2.399, 11.984], [7.85, 9.579, 5.333], [7.054, 7.374, 9.834], [6.425, 9.243, 6.091], [7.815, 1.216, 8.547], [9.622, 6.257, 6.008], [5.628, 2.714, 8.826], [2.872, 7.274, 8.978], [2.775, 2.75, 10.712], [10.221, 5.181, 12.344], [0.784, 2.546, 5.488], [5.471, 4.987, 5.54], [0.204, 5.222, 5.308], [9.85, 6.064, 7.627], [4.494, 7.104, 8.651], [6.589, 1.667, 9.612], [2.558, 9.798, 12.017], [6.724, 6.075, 7.6], [5.982, 6.54, 8.95], [10.204, 4.553, 9.739], [3.826, 3.883, 10.342], [0.074, 4.067, 11.24], [9.876, 7.841, 5.661], [8.093, 5.905, 5.499], [2.957, 7.719, 10.546], [2.8, 4.302, 5.428], [1.184, 4.244, 7.501], [7.96, 5.35, 15.752], [8.325, 9.64, 9.969], [2.17, 8.213, 7.918], [2.39, 1.982, 9.357], [7.296, 2.619, 10.739], [4.822, 4.045, 9.105], [5.807, 5.162, 9.764], [3.598, 0.368, 7.713], [8.024, 10.09, 8.457], [2.934, 8.167, 12.066], [0.984, 10.361, 15.529], [4.524, 2.376, 6.023], [1.084, 0.961, 5.792], [5.212, 10.276, 5.707], [9.383, 9.387, 5.903], [8.405, 8.044, 10.47], [9.767, 2.671, 11.479], [9.949, 1.988, 14.979], [1.238, 4.073, 5.889], [2.177, 0.593, 8.501], [4.113, 4.438, 7.68], [7.267, 10.384, 19.233], [6.049, 7.687, 5.692], [1.786, 6.024, 9.115], [2.629, 0.649, 5.311], [9.896, 7.741, 9.993], [6.167, 9.671, 18.079], [6.734, 9.429, 7.693], [9.28, 9.691, 7.508], [1.032, 0.646, 7.379], [5.888, 0.45, 10.321], [3.404, 1.792, 11.894], [1.635, 7.623, 12.931], [10.432, 10.447, 5.21], [4.257, 4.004, 6.123], [8.158, 8.1, 12.057], [7.74, 3.708, 15.824], [2.8, 0.648, 12.84], [1.362, 10.176, 9.58], [0.467, 5.274, 8.521], [0.884, 1.294, 14.777], [9.102, 5.807, 14.719], [1.235, 1.061, 13.205], [6.55, 6.152, 6.006], [5.298, 9.893, 22.888], [7.764, 8.474, 21.546], [2.749, 10.017, 23.001], [3.015, 0.799, 17.27], [7.074, 8.293, 17.985], [0.047, 1.317, 20.991], [1.192, 10.351, 17.534], [10.272, 10.045, 23.044], [9.6, 1.47, 22.692], [4.603, 7.032, 18.362], [-0.058, 8.319, 20.919], [4.807, 9.862, 19.028], [9.367, 4.808, 22.559], [8.316, 0.961, 12.765], [1.893, 2.391, 15.409], [5.568, 9.902, 16.615], [3.044, 3.145, 19.399], [-0.03, 4.917, 20.848], [2.86, 6.674, 22.929], [7.788, 4.622, 21.375], [3.83, 1.318, 19.025], [0.364, 3.133, 22.838], [8.233, 6.5, 23.019], [6.52, 10.078, 21.318], [2.969, 5.232, 17.119], [2.204, 8.482, 17.413], [5.104, 5.232, 20.845], [0.716, 6.015, 13.972], [5.328, 1.418, 21.083], [3.315, 8.314, 19.026], [4.003, 8.357, 22.44], [1.693, 3.129, 21.312], [2.929, 4.138, 15.403], [2.516, 8.384, 21.026], [1.405, 10.08, 21.395], [0.88, 4.766, 15.67], [4.055, 1.17, 22.692], [8.852, 1.226, 18.407], [2.157, 6.567, 19.29], [9.425, 8.149, 22.596], [0.173, 6.56, 22.9], [0.934, 7.267, 15.562], [2.594, 4.922, 21.085], [2.104, 10.192, 19.424], [5.581, 1.861, 23.7], [3.931, 5.056, 18.968], [6.226, 1.012, 14.553], [8.451, 3.08, 23.4], [6.729, 6.449, 21.502], [9.05, 4.951, 19.073], [7.839, 0.99, 21.97], [5.323, 1.796, 17.887], [4.123, 5.058, 22.594], [7.912, 1.993, 14.702], [7.787, 3.401, 13.176], [0.184, 1.648, 17.747], [4.312, 8.118, 12.89], [3.28, 3.134, 22.763], [4.62, 3.107, 15.582], [7.971, 6.577, 19.876], [8.258, 3.097, 18.93], [5.352, 6.886, 22.876], [2.533, 1.266, 21.171], [1.487, 6.584, 21.331], [4.693, 1.154, 15.821], [5.246, 8.31, 20.863], [5.812, 4.413, 23.38], [9.868, 9.86, 18.479], [1.11, 6.233, 17.25], [3.596, 0.36, 14.218], [8.812, 8.264, 19.103], [6.641, 2.927, 22.461], [6.207, 9.897, 12.383], [0.466, 8.702, 8.627], [6.231, 6.469, 17.394], [10.075, 7.047, 18.376], [2.647, 5.311, 13.912], [0.172, 4.523, 18.075], [5.609, 4.662, 18.158], [7.414, 5.88, 12.862], [6.65, 3.198, 17.485], [1.588, 3.57, 11.403], [3.029, 8.408, 15.023], [0.158, 3.21, 16.553], [-0.042, 10.043, 11.571], [6.58, 6.117, 15.41], [8.132, 5.604, 17.376], [7.932, 1.313, 16.771]]}, "run_times": ["melt and quench of 2 cells with the learned potential PET-MAD, 64 runs (160 atoms): 1,977 to 6,755 s each on 4 vCPUs (AMD EPYC, Intel Xeon).", "r²SCAN relaxation, 128 runs (160 atoms): 87 to 1,146 s each on 16 vCPUs (AMD EPYC, Intel Xeon).", "HSE06 single point, 4 runs (160 atoms): 406 to 487 s each on 16 vCPUs (AMD EPYC)."]}